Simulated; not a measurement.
{"formula": "Rb3PaU3Se8", "space_group": "R-3m", "property": "a calculation that gave no result", "of": {"calculation": "small strains"}, "method": {"name": "small strains, for the crystal as relaxed in r²SCAN+rVV10", "program": "The DFT code for the ground state"}, "notes": ["The remaining notes are on the crystal's structure and ground state.", "Few compounds of Pa have been made, so a missing competing phase is likelier than usual.", "A partly filled 5f shell has several states in r²SCAN, and a calculation can end in one that is up to 0.1 eV per atom above the lowest, with another gap and another ranking of the magnetic orders.", "The ground state's moments on protactinium and uranium are the spins alone, without the orbital moments that spin–orbit coupling brings. The real moments on protactinium and uranium, and their order, may be quite different, or they may vanish.", "r²SCAN puts the filled 5f levels of protactinium and uranium too high and the empty ones too low, so the real gap may be much wider than r²SCAN's.", "r²SCAN+rVV10 can choose the wrong magnetic order, or give one to a crystal that really has none."], "caution": "The crystal's structure or ground state is in some doubt; see the notes after the results.", "structure": {"cell": {"a": 8.534, "c": 24.054}, "sites": [["Rb", "9d", 0.5, 0, 0.5], ["Pa", "3a", 0, 0, 0], ["U", "9e", 0.5, 0, 0], ["Se", "6c", 0, 0, 0.2659], ["Se", "18h", 0.1636, 0.8364, 0.0658]], "relaxed_in": "r²SCAN+rVV10", "starting_structure": "a calculated one from the Alexandria database"}, "ground_state": {"method": "r²SCAN+rVV10", "program": "dft", "energy_above_hull_meV_per_atom": 10, "magnetic_order": "ferromagnetic", "kind_of_order_is_decided_in_this_method": false}, "notes_on_the_results": {"notes": ["A strained cell's electrons did not reach self-consistency.", "The remaining notes are on the crystal's structure and ground state.", "The magnetic order is undecided, since the lowest states are too close to rank with confidence."]}, "run_times": {"this_calculation": ["r²SCAN+rVV10 relaxation in a fixed cell for the elastic constants, with its SCF unconverged, 8 runs (15 atoms, 8×8×8 k-mesh, spin-polarised): 15 to 46 min each on 16 vCPUs (Intel Xeon), summing to 3.7 h.", "r²SCAN+rVV10 relaxation in a fixed cell for the elastic constants (15 atoms, 8×8×8 k-mesh, spin-polarised, 4 steps): 47 min on 16 vCPUs (Intel Xeon).", "Together these used 71 vCPU-hours."]}}